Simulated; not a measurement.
{"formula": "Hf6PtAl2", "space_group": "P-62m", "property": "Bader charges", "method": {"name": "r²SCAN, with Bader's analysis of the density", "program": "our DFT code", "known_error": "In our tests on over 100 crystals, our DFT code's and VASP's mean charges of an element differed by 0.01 e in the median, and by about 0.3 e at most, in perchlorates, where our DFT code's match a calculation with all the electrons."}, "notes": ["Sites are numbered by element in the order of the structure's list, and are given only where an element's atoms differ by 0.05 e or more.", "A Bader charge is not an oxidation state: in a salt it's usually smaller, and in an alloy it also counts how the atoms share the space.", "Our own script averages the atoms' charges, and gives any maximum of the density on a bond between two like atoms of a non-metal or metalloid to those atoms.", "Electrons between the atoms, as in an electride, count as an atom's unless the density has a maximum there.", "The values leave out spin–orbit coupling."], "structure": {"cell": {"a": 7.919, "c": 3.34}, "sites": [["Hf", "3f", 0.3988, 0, 0], ["Hf", "3g", 0.7331, 0, 0.5], ["Pt", "1a", 0, 0, 0], ["Al", "2d", "1/3", "2/3", 0.5]], "relaxed_in": "r²SCAN", "starting_structure": "a calculated one from the Materials Project"}, "values": {"mean_charges_e": {"Hf": 0.86, "Pt": -2.53, "Al": -1.31}, "charges_of_unlike_sites_e": {"Hf1": 0.78, "Hf2": 0.94}, "mean_basin_volumes_Å3": {"Hf": 18.2, "Pt": 26.4, "Al": 22.8}}, "ground_state": {"method": "r²SCAN", "program": "our DFT code", "energy_above_hull_meV_per_atom": 0, "magnetic_order": "none"}, "run_times": {"this_property": ["Our DFT code, r²SCAN single point with Bader charges (9 atoms, 735 k-points): 60 s on 4 vCPUs (AMD EPYC)."]}}